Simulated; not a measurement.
{"what": "The least recoil energy that knocks Cu off a surface, as in sputtering and in the ion step of plasma atomic layer etching", "surface": "bare Cu(111), then modified (added O: 9 in the cell, or 13.7 per nm²)", "kick": "It's given to the Cu atom, along the outward normal.", "series": "Other records change the material, its ending, the modifier, its coverage, the kicked atoms or the angle.", "method": "Born–Oppenheimer molecular dynamics in plane-wave PAW DFT, with r²SCAN in VASP, a cutoff of 400 eV and no dipole correction. It has a shifted 2×2 mesh, Gaussian smearing of 0.2 eV, whose free energy it follows, and the PAW files Cu and O.", "search": "The kicked atoms are given one common velocity, and the rest start still, at 0 K. Velocity Verlet moves them on VASP's forces, with no thermostat and a time step that keeps each move under about 0.1 Å. As bonds stretch, the electrons are solved again from spin-polarised starts, and a lower state is taken. A trial near the threshold then goes back to about where that state became the lower. The energy that it still gains is added to the outward motion of the kicked atoms and their ligands. A trial ends once the leading atom has turned back, or has come clear, with whatever it carries, by 2.5 Å more than the covalent radii's sum and at least 4 Å, or by 0.8 Å less once it's over the whole slab and pulled by under 0.2 eV/Å. One that does neither in 1.6 ps or 700 steps, or that nears the slab's next image, counts as not leaving. One that is clear counts as leaving if it has energy to spare. That is its kinetic energy along the normal, less the binding that remains and the numerical drift of the total energy, of which a hot molecule, or one with atoms that weren't kicked, is charged only its rise's share. The binding comes from the slab and the fragment calculated apart, each neutral and as it stands. Kicks are tried until one that takes it off and one that doesn't lie within 6%. That assumes that a stronger kick never does less, which can fail where the atom runs into others or can take them with it. Where that seemed likely, a weaker kick was tried too.", "limits": "This is one site and one direction, and counts only the first flight. What leaves is taken to be neutral, and the electrons stay in their lowest state that was found. Their total spin is free to change, which a real flight may be too quick for, and would then cost more. There are no vibrations, which would spread the threshold, and no spin–orbit coupling, which would lower it for a heavy open-shell atom. It isn't the ion energy at which sputtering begins, since an ion passes on only part of its energy, and that has to be turned outwards.", "check_against_measurements": "Three thresholds in r²SCAN were checked against electron-beam damage. A threshold's largest part is the energy to free an atom, which was checked by 24 elements' cohesive energies, without zero-point or spin–orbit terms. In r²SCAN those are a mean of 0.36 eV (6%) off, and the differences between elements 0.51 eV (25%), of which 94% have the right sign. The three thresholds meet the marks that were set beforehand, but those differences miss theirs, of 20%, so a comparison between elemental solids is rough. Cu's own cohesive energy is 3.86 eV, 10.7% over the measured one (Kittel, 2005). Its bonds to other elements weren't checked.", "slab": "Cu₆₀O₉, over 66 Å². The slab was cut from the bulk crystal, with 5 atomic layers. The lowest 2 are held at the bulk's places. The modified layer is the lowest, in r²SCAN+rVV10 in our DFT code, of those that learned potentials proposed after 8,055 trial structures. A plasma leaves a layer that is less ordered, and often thicker. Its lattice is r²SCAN+rVV10's, from our DFT code. Its free atoms were relaxed in r²SCAN in VASP, to a largest force of 0.03 eV/Å.", "threshold_in_r²SCAN": {"eV": 7.77, "between_eV": [7.558, 7.974], "found": "as the middle of those two kicks, to within 2.7%", "the_Cu_leaves_just_above_it_as": "Cu", "ratio_to_the_frozen_removal_energy": 1.59}, "the_kicked_atoms": {"about": "In r²SCAN, before the kick. Bonds are judged by distance, up to 1.25 times the covalent radii's sum, but none is counted between a compound's cations, and only one for an H on a non-metal. Bader's charges scatter by about 0.1 e between like atoms.", "kicked_mass_Da": 63.5, "depth_of_the_Cu_under_the_highest_atom_Å": 0.93, "bonds_to_the_rest_Å": {"Cu–Cu": [2.59, 2.6, 2.76, 2.77], "Cu–O": [1.81, 1.85]}, "in_the_way": "Going straight, a kicked Cu would pass 1.55 Å from O 67. They're 1.81 Å apart at rest, and their covalent radii sum to 1.98. So it probably has to squeeze past, and the threshold may not be a measure of its bonds alone.", "Bader_charges_e": {"the_kicked_Cu": 0.59, "mean_of_the_atoms_that_hold_it": {"Cu": 0.63, "O": -1.06}}}, "frozen_removal_energy": {"about": "The energy to take the kicked atoms far away with every atom frozen, theirs and the slab's, as single points on the r²SCAN structure. The slab and the free atoms are each neutral, and each the lowest that a few starting spins led to. The other methods start from r²SCAN's electronic states, and only rVV10 has long-range dispersion. Nothing relaxes, so it's more than a desorption energy.", "eV": {"r²SCAN": 4.88, "r²SCAN+rVV10": 5.22, "PBEsol": 5.02, "RPBE": 3.67}, "the_methods": "agree that it costs energy", "spread_eV": 1.55, "spread_%_of_r²SCAN's": 31.7, "moments_in_r²SCAN_μB": {"free Cu": 1, "the slab that is left": 1.78}, "note": "The slab that is left has 0.0 μB in PBEsol and 0.4 μB in RPBE."}, "trials_in_r²SCAN": [{"kick_eV": 7.132, "outcome": "the Cu turned back", "after_fs": 245, "steps_calculated": 88, "highest_rise_Å": 3.77, "gained_by_changes_of_spin_state_eV": 0.02, "drift_of_the_total_energy_%_of_the_kick": -0.4}, {"kick_eV": 7.558, "outcome": "the Cu turned back", "after_fs": 215, "steps_calculated": 79, "highest_rise_Å": 4.27, "gained_by_changes_of_spin_state_eV": 0.02, "drift_of_the_total_energy_%_of_the_kick": -1.4}, {"kick_eV": 7.974, "outcome": "Cu leaves", "after_fs": 179, "steps_calculated": 72, "highest_rise_Å": 5.05, "kinetic_energy_along_the_normal_eV": 0.88, "binding_that_remains_eV": 0.23, "spare_eV": 0.73, "gained_by_changes_of_spin_state_eV": 0.03, "drift_of_the_total_energy_%_of_the_kick": -0.9}, {"kick_eV": 8.915, "outcome": "Cu leaves", "after_fs": 122, "steps_calculated": 60, "highest_rise_Å": 4.55, "kinetic_energy_along_the_normal_eV": 2.63, "binding_that_remains_eV": 0.15, "spare_eV": 2.6, "drift_of_the_total_energy_%_of_the_kick": -1.4}], "the_slowest_flight_that_left": {"about": "In r²SCAN, after the kick of 7.974 eV. The rise, the kinetic energy and the pull are along the normal, for the centre of mass of the kicked atoms with any ligands that hung on them, less any that have broken away. Their moment is that within the PAW spheres, which hold only part of it.", "columns": ["fs", "rise_Å", "kinetic_energy_eV", "the_cell's_potential_energy_eV", "pull_back_eV_per_Å", "moment_μB"], "rows": [[10.49, 0.5, 7.02, 0.75, 2.73, 0.0], [22.53, 1.04, 5.91, 1.45, 1.77, 0.0], [35.57, 1.57, 5.07, 2.66, 1.52, 0.0], [47.34, 2.01, 4.39, 3.29, 1.44, 0.0], [62.7, 2.55, 3.55, 3.65, 1.81, 0.0], [79.8, 3.07, 2.62, 4.4, 1.9, 0.07], [97.8, 3.53, 1.81, 4.88, 1.41, 0.13], [121.79, 4.04, 1.29, 5.47, 0.58, 0.22], [148.79, 4.55, 1.02, 5.46, 0.43, 0.25], [175.79, 5.0, 0.89, 5.59, 0.21, 0.39]], "hardest_pull_eV_per_Å": 2.73, "at_a_rise_of_Å": 0.5, "as_Cu_comes_clear": {"angle_from_the_normal_deg": 40, "kinetic_energy_of_its_sideways_motion_eV": 0.61, "kinetic_energy_of_the_slab_eV": 0.79, "largest_move_of_an_atom_of_the_slab_Å": 0.59}}, "least_energy_of_a_particle_that_could_give_the_kick": {"about": "By the kinematics of one elastic head-on collision, from the r²SCAN threshold. They hold only for one direct hit from behind the atom, as by an electron that has crossed a thin foil, and aren't thresholds for a plasma's ions.", "an_ion_eV": {"He": 34.8, "Ne": 10.6, "Ar": 8.19, "Kr": 7.92, "Xe": 8.83}, "an_electron_keV": 190.0}, "tests_of_the_method": {"The frozen removal energy in r²SCAN on a shifted 4×4 mesh": {"eV": 5.06, "difference_eV": 0.18, "difference_%": 3.6}}, "structure": {"about": "In Å, with atoms counted from 0.", "cell": [[8.721, 0.0, 0.0], [-4.36, 7.553, 0.0], [0.0, 0.0, 25.5]], "symbols": ["Cu", "Cu", "Cu", "Cu", "Cu", "Cu", "Cu", "Cu", "Cu", "Cu", "Cu", "Cu", "Cu", "Cu", "Cu", "Cu", "Cu", "Cu", "Cu", "Cu", "Cu", "Cu", "Cu", "Cu", "Cu", "Cu", "Cu", "Cu", "Cu", "Cu", "Cu", "Cu", "Cu", "Cu", "Cu", "Cu", "Cu", "Cu", "Cu", "Cu", "Cu", "Cu", "Cu", "Cu", "Cu", "Cu", "Cu", "Cu", "Cu", "Cu", "Cu", "Cu", "Cu", "Cu", "Cu", "Cu", "Cu", "Cu", "Cu", "Cu", "O", "O", "O", "O", "O", "O", "O", "O", "O"], "positions": [[-1.454, 2.518, 2.0], [-1.454, 5.035, 2.0], [-3.634, 6.294, 2.0], [0.727, 1.259, 2.0], [0.727, 3.776, 2.0], [2.907, 0.0, 2.0], [2.907, 2.518, 2.0], [2.907, 5.035, 2.0], [0.727, 6.294, 2.0], [5.087, 1.259, 2.0], [5.087, 3.776, 2.0], [7.267, 0.0, 2.0], [-0.727, 1.259, 4.056], [-0.727, 3.776, 4.056], [-2.907, 5.035, 4.056], [1.454, 0.0, 4.056], [1.454, 2.518, 4.056], [-0.727, 6.294, 4.056], [3.634, 1.259, 4.056], [3.634, 3.776, 4.056], [1.454, 5.035, 4.056], [5.814, 0.0, 4.056], [5.814, 2.518, 4.056], [3.634, 6.294, 4.056], [-0.009, -0.009, 6.096], [-0.002, 2.49, 6.116], [-2.179, 3.771, 6.127], [-2.193, 6.28, 6.11], [2.178, 1.25, 6.164], [0.003, 5.02, 6.114], [4.353, -0.018, 6.116], [4.345, 2.501, 6.11], [2.16, 3.752, 6.117], [2.159, 6.271, 6.125], [6.533, 1.256, 6.112], [4.359, 5.018, 6.088], [-3.681, 6.262, 8.14], [0.705, 1.191, 8.175], [-1.484, 2.466, 8.17], [-1.483, 5.057, 8.149], [2.891, 0.029, 8.194], [0.72, 3.724, 8.157], [0.79, 6.237, 8.248], [5.089, 1.237, 8.15], [2.873, 2.453, 8.229], [2.878, 5.036, 8.142], [7.243, -0.024, 8.148], [5.178, 3.783, 8.172], [-2.358, 9.431, 10.939], [3.59, 0.985, 12.729], [4.72, -0.01, 10.406], [0.643, 6.133, 12.636], [3.223, 8.67, 10.438], [3.701, 4.627, 11.837], [2.554, 6.285, 10.228], [9.482, 4.172, 10.722], [4.741, 2.524, 10.319], [6.777, 6.044, 12.646], [5.134, 6.673, 10.733], [6.728, 4.248, 10.532], [12.407, 3.795, 9.41], [-0.772, 6.356, 9.522], [5.533, 5.105, 11.657], [1.915, 5.192, 11.722], [9.409, 0.86, 10.14], [-0.569, 3.339, 9.763], [1.523, 8.822, 11.087], [8.047, 6.937, 13.579], [-0.943, 10.152, 11.883]], "held_atoms": [0, 1, 2, 3, 4, 5, 6, 7, 8, 9, 10, 11, 12, 13, 14, 15, 16, 17, 18, 19, 20, 21, 22, 23], "kicked_atoms": [57], "direction_of_the_kick": [0, 0, 1], "moves_of_over_0.2_Å_by_the_end_of_the_trial_at_7.974_eV": {"Cu 48": [0.16, -0.18, 0.23], "Cu 49": [-0.29, -0.24, 0.31], "Cu 51": [-0.41, -0.25, 0.35], "Cu 53": [-0.32, -0.16, 0.09], "Cu 55": [-0.08, 0.25, 0.17], "Cu 57": [1.03, 0.67, 5.05], "Cu 58": [0.02, -0.01, 0.23], "Cu 59": [-0.02, 0.06, 0.19], "O 62": [-0.35, -0.17, -0.25], "O 63": [-0.19, 0.18, 0.28], "O 65": [0.01, 0.2, 0.11], "O 67": [-0.08, -0.07, 0.41], "O 68": [0.02, -0.1, 0.26]}}, "run_times": ["r²SCAN relaxation in VASP (69 atoms): 3,368 s on 32 vCPUs (Intel Xeon).", "single point in VASP (r²SCAN), 6 runs (68 to 69 atoms): 601 to 3,795 s each on 32 vCPUs (AMD EPYC).", "single points of a free atom or molecule in VASP, in several spin states (r²SCAN) (1 atoms): 79 s on 16 vCPUs (AMD EPYC).", "a leg of a r²SCAN trajectory in VASP, 17 runs (69 atoms): 2,240 to 9,355 s each on 32 vCPUs (AMD EPYC, Intel Xeon).", "single points in VASP (r²SCAN, r²SCAN+rVV10, PBEsol, RPBE), 2 runs (68 to 69 atoms): 418 to 1,800 s each on 32 vCPUs (AMD EPYC).", "single points of a free atom or molecule in VASP, in several spin states (r²SCAN, r²SCAN+rVV10, PBEsol, RPBE) (1 atoms): 105 s on 16 vCPUs (AMD EPYC).", "r²SCAN single point in VASP, with Bader's charges by critic2 (69 atoms): 434 s on 32 vCPUs (AMD EPYC)."]}